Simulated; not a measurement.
{"formula": "Rb3CdB5O10", "space_group": "P2_1/c", "property": "refractive index and optical absorption", "method": {"name": "r²SCAN by independent particles, moved to HSE06's gap, without excitons, local fields, phonons or spin–orbit coupling", "program": "dft", "known_error": "In our tests on 54 crystals with direct gaps over 1.2 eV, it missed the refractive index measured below the gap by 3% on average, while Abbe numbers were about a quarter too high, and absorption near the edge was often only half the measured."}, "notes": ["The remaining notes are on the crystal's structure and ground state.", "The gap in r²SCAN is typically 20 to 30% too narrow, by our tests."], "structure": {"cell": {"a": 7.958, "b": 20.168, "c": 8.374, "beta": 121.59}, "sites": [["Rb", "4e", 0.1649, 0.079, 0.0111], ["Rb", "4e", 0.185, 0.0634, 0.4716], ["Rb", "4e", 0.2183, 0.7456, 0.202], ["Cd", "4e", 0.3335, 0.6068, 0.0076], ["B", "4e", 0.1101, 0.1904, 0.7121], ["B", "4e", 0.3173, 0.5801, 0.3575], ["B", "4e", 0.3204, 0.5772, 0.6535], ["B", "4e", 0.35, 0.2183, 0.3303], ["B", "4e", 0.4725, 0.1627, 0.8854], ["O", "4e", 0.0762, 0.671, 0.8655], ["O", "4e", 0.1534, 0.2413, 0.2331], ["O", "4e", 0.2511, 0.553, 0.471], ["O", "4e", 0.2518, 0.5541, 0.1875], ["O", "4e", 0.2707, 0.5449, 0.7633], ["O", "4e", 0.2626, 0.1457, 0.7753], ["O", "4e", 0.3805, 0.1528, 0.3474], ["O", "4e", 0.4305, 0.6345, 0.7088], ["O", "4e", 0.4424, 0.6337, 0.4257], ["O", "4e", 0.5005, 0.7351, 0.5982]], "relaxed_in": "r²SCAN", "starting_structure": "a calculated one from the Materials Project"}, "values": {"refractive_index_at_long_wavelengths": 1.55, "electronic_permittivity": 2.41, "refractive_index_at_589_nm": 1.57, "refractive_index_at_589_nm_by_polarisation": {"at 5° from c": 1.56, "nearly perpendicular to the bc plane": 1.57, "along b": 1.57}, "birefringence_at_long_wavelengths": 0.012, "birefringence_at_589_nm": 0.012, "abbe_number": 64, "onset_of_direct_absorption_at_1_per_μm_eV": 5.75, "onset_above_band_gap_eV": 0.25, "onset_of_direct_absorption_at_10_per_μm_eV": 6.85, "direct_absorption_at_589_nm_per_μm": 0, "efficiency_of_an_ideal_solar_cell_0.5_μm_thick_by_direct_absorption_percent": 0.0}, "ground_state": {"method": "r²SCAN", "program": "dft", "energy_above_hull_meV_per_atom": 0, "magnetic_order": "none"}, "notes_on_the_results": {"notes": ["Every transition is moved up by 1.17 eV, which makes the least direct gap 5.55 eV, as in HSE06. The band gap in HSE06 is 5.50 eV, and without phonons nothing is absorbed between the two.", "The transition across r²SCAN's least direct gap, at Γ, is weak: its Kane energy 2|p|²/m is 0.33 eV, as a mean over polarisations. That is summed over the 2 transitions within about 0.03 eV of the lowest. The first transition at that point whose mean Kane energy is 1 eV or more lies 1.98 eV higher.", "Some polarisation reaches 1 per μm at 5.59 eV, and at 5.90 eV all of them do, a spread of 0.31 eV. The first polarisation lies along b and the last nearly perpendicular to the bc plane, 90° apart.", "Up to 13 eV, the mean ε₂, smoothed by 0.1 eV, has peaks of 0.62 at 7.0 eV, 2.0 at 9.4 eV and 2.0 at 12.0 eV.", "The onsets share the error of HSE06's gap. In our tests on crystals other than halides to which it gave 4 to 6 eV, HSE06 missed 14 measured band gaps by 0.4 eV on average, nearly always too narrow, and 28 edges of absorption by as much, either way."]}, "run_times": {"this_property": ["HSE06 single point with band energies (76 atoms, 6 k-points, bands at 7 k-points): 1.7 min on 32 vCPUs (Intel Xeon).", "r²SCAN single point with independent-particle optics (76 atoms, 16 k-points, 4-point k-mesh for the optics, 481 bands, k·p interpolation between the k-points): 2.0 min on 16 vCPUs (Intel Xeon).", "r²SCAN single point with independent-particle optics (76 atoms, 16 k-points, 1 k-point for the optics, 134 empty bands): 1.8 min on 16 vCPUs (Intel Xeon).", "Together these used 1.9 vCPU-hours."]}}